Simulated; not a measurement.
{"reaction": "[Zn(SiMe3)2]2 → 2 Zn(SiMe3)2", "what": "Splitting the dimer of bis(trimethylsilyl)zinc, in the gas", "ligands": {"SiMe3": "trimethylsilyl"}, "about": "Each species is calculated as one uncharged molecule in vacuum, in its lowest form found, whatever its form in a real solid, liquid or vapour. Molecules are chosen to fill series, and some have never been made.", "series": ["Splitting the dimer of ZnZ2, in the gas"], "method": {"program": "The DFT code, in Gaussian basis sets, with all electrons and scalar relativity (X2C).", "structures": "Shapes, conformers and spins were searched with the learned potential OrbMol-v2. The lowest few of each spin were then relaxed in PBE0-D3(BJ), which also gave the harmonic vibrations. That used x2c-TZVPPall on C and H, and the energies' basis on other atoms.", "energies": "Single points on those structures, each with a search for lower electronic states, in x2c-TZVPPall (quadruple zeta from K on) with added diffuse functions, and with no counterpoise correction. Open shells are unrestricted, and so is a singlet where that lowers it. Each species has the spin that is lowest in ωB97M-V, which is the main method. ωB97M(2) is a double hybrid.", "thermal_terms": "An ideal gas at 1 bar, of rigid rotors with PBE0-D3(BJ)'s unscaled harmonic vibrations. The entropy of modes under about 100 cm⁻¹ is damped by Grimme's formula. Only one conformer counts, so entropies and free energies of floppy molecules are rough. All the methods share these terms, and the spin–orbit shift.", "charges_and_bond_orders": "Intrinsic charges and spin populations come from the DFT code's own form of intrinsic atomic orbitals, and bond orders are Wiberg–Mayer indices in similar orbitals.", "spin_orbit_coupling": "Only degenerate radicals' first-order lowering is counted, from their PBE0 orbitals, or for a free atom from the DFT code's built-in PBE atom."}, "check_against_measurements": "This reaction counts as unchecked, as the check had too few cases like it. On 20 measured enthalpies of splitting dimers (halides of Li, Na, K, Al, Ga, In, Sn and Fe, and Al2Me6), ωB97M-V is off by a mean of 5 kJ/mol (3.1%), and passes the marks that were set beforehand.", "check_of_the_search": "Of 139 random reactions that were searched again, with 2.5 times the effort and other random starts, 0 of 263 species and 2 of 32 saddles came out over 4 kJ/mol lower. The largest fall in a barrier was 41 kJ/mol (13%). The reaction enthalpies moved by a mean of 0.1 kJ/mol (0.04%). That leaves out 1 whose repeat hadn't ended.", "products_less_reactants": {"enthalpy_at_298_K_kJ_per_mol": {"ωB97M-V": 68.2, "PBE0-D3(BJ)": 76.9, "r²SCAN-D4": 79.3, "ωB97M(2)": 71.0}, "agreement": "The 4 values agree on its sign. They span 11 kJ/mol, or 16% of ωB97M-V's.", "its_parts_kJ_per_mol": {"ωB97M-V electronic energy": 74.0, "spin–orbit shift": 0.0, "PBE0-D3(BJ) zero-point energy": -4.8, "heating to 298 K": -1.0}, "PBE0-D3(BJ)_entropy_at_298_K_J_per_mol_K": 216, "ωB97M-V_Gibbs_energy_at_1_bar_kJ_per_mol": {"298 K": 4, "500 K": -43, "700 K": -90}, "D3(BJ)_dispersion's_part_of_PBE0's_value_kJ_per_mol": 63.4}, "ceilings_on_the_rate": {"method": "A rough ceiling, as no path was searched: the equilibrium constant, times the rate at which the two products would rejoin if every collision of hard spheres 5 Å across did so, and at most kT/h. A barrier to rejoining, a change of spin or the need to line up makes the real rate lower, perhaps by powers of ten. It's the forward rate alone, in the high-pressure limit, so a small molecule at a reactor's pressure can be far slower, and a surface far faster. The rates aren't checked against measurements, and an error of 10 kJ/mol changes one 8-fold at 300 °C. The methods share their entropies, whose error can be tenfold too, and isn't in the spread.", "200 °C": {"log10_of_the_rate_per_s": {"ωB97M-V": 13.0, "PBE0-D3(BJ)": 12.4, "r²SCAN-D4": 12.1, "ωB97M(2)": 13.0}, "spread_across_methods_in_powers_of_ten": 0.9, "at the cap that kT/h sets": ["ωB97M-V", "ωB97M(2)"]}, "300 °C": "In every method it's at the cap that kT/h sets, 10^13.1 per s, so the energies don't limit it.", "400 °C": "In every method it's at the cap that kT/h sets, 10^13.1 per s, so the energies don't limit it."}, "species": [{"species": "[Zn(SiMe3)2]2", "name": "bis(trimethylsilyl)zinc dimer", "formula": "C12H36Si4Zn2", "spin": "singlet", "starts_relaxed": {"by the learned potential": 56, "by DFT, until clearly higher": 2}, "in_PBE0-D3(BJ)": {"bonds_to_the_centre": [{"ligand": "SiMe3", "count": 4, "distances_Å": {"Zn–Si": 2.4}, "bond_order": 0.54, "relaxed_force_constant_N_per_m": 113, "ligand's_intrinsic_charge_e": -0.45}], "angles_degrees": {"Si–Zn–Si": [176]}, "distance_between_the_centres_Å": 2.559, "bond_order_between_the_centres": 0.03, "centre's_charge_e": {"intrinsic": 0.9, "Bader": 0.18}, "dipole_moment_D": 0.0, "highest_filled_level_eV": -5.83, "orbital_gap_eV": 4.07, "zero_point_energy_kJ_per_mol": 1171.2, "entropy_at_298_K_J_per_mol_K": 889, "strongest_harmonic_infrared_bands_[cm⁻¹,km/mol]": [[849, 801], [855, 364], [1261, 136], [3035, 177], [3114, 162]], "atoms_Å": "Zn 0.000 0.000 0.000; C -1.172 3.105 1.234; Si -1.533 1.843 -0.122; C -3.358 1.373 0.005; C -1.303 2.725 -1.777; H -1.833 3.971 1.128; H -1.326 2.688 2.231; H -0.142 3.463 1.179; H -3.587 0.874 0.950; H -3.654 0.708 -0.808; H -3.981 2.271 -0.055; H -1.511 2.065 -2.621; H -0.282 3.096 -1.889; H -1.980 3.582 -1.845; C 2.039 -2.351 -1.690; Si 1.661 -1.732 0.053; C 1.214 -3.233 1.108; C 3.267 -1.023 0.751; H 2.362 -1.535 -2.339; H 1.170 -2.820 -2.154; H 2.843 -3.092 -1.660; H 2.020 -3.971 1.071; H 1.066 -2.954 2.153; H 0.302 -3.722 0.757; H 3.632 -0.193 0.143; H 3.139 -0.655 1.771; H 4.044 -1.794 0.767; Zn -1.799 -1.561 0.935; C -1.737 -1.305 -2.681; Si -2.373 -2.363 -1.253; C -4.255 -2.431 -1.409; C -1.732 -4.120 -1.513; H -2.038 -1.745 -3.637; H -2.143 -0.293 -2.637; H -0.647 -1.231 -2.680; H -4.708 -1.445 -1.287; H -4.692 -3.092 -0.658; H -4.538 -2.811 -2.396; H -2.114 -4.799 -0.747; H -0.642 -4.165 -1.482; H -2.056 -4.498 -2.487; C 0.282 0.044 3.436; Si -1.352 -0.870 3.190; C -1.306 -2.397 4.302; C -2.733 0.244 3.834; H 0.331 0.960 2.843; H 1.133 -0.582 3.161; H 0.400 0.324 4.487; H -1.122 -2.102 5.340; H -2.253 -2.939 4.270; H -0.516 -3.090 4.006; H -2.801 1.177 3.272; H -3.704 -0.252 3.773; H -2.553 0.498 4.883"}}, {"species": "Zn(SiMe3)2", "name": "bis(trimethylsilyl)zinc", "formula": "C6H18Si2Zn", "spin": "singlet", "starts_relaxed": {"by the learned potential": 32, "by DFT, until clearly higher": 1}, "in_PBE0-D3(BJ)": {"bonds_to_the_centre": [{"ligand": "SiMe3", "count": 2, "distances_Å": {"Zn–Si": 2.398}, "bond_order": 0.54, "relaxed_force_constant_N_per_m": 119, "ligand's_intrinsic_charge_e": -0.44}], "angles_degrees": {"Si–Zn–Si": [180]}, "centre's_charge_e": {"intrinsic": 0.89, "Bader": 0.22}, "dipole_moment_D": 0.0, "highest_filled_level_eV": -5.7, "orbital_gap_eV": 4.65, "zero_point_energy_kJ_per_mol": 583.2, "entropy_at_298_K_J_per_mol_K": 553, "strongest_harmonic_infrared_bands_[cm⁻¹,km/mol]": [[852, 603], [1263, 102], [3034, 96], [3114, 78], [3126, 62]], "atoms_Å": "Zn 0.000 0.000 0.000; C -0.872 -1.712 2.990; Si -1.367 -1.583 1.172; C -3.191 -1.095 1.116; C -1.221 -3.311 0.423; H -1.506 -2.439 3.506; H 0.165 -2.036 3.101; H -0.978 -0.753 3.503; H -3.359 -0.119 1.577; H -3.797 -1.828 1.655; H -3.561 -1.046 0.089; H -1.854 -4.017 0.969; H -1.535 -3.322 -0.623; H -0.194 -3.681 0.465; C 0.785 3.351 -0.879; Si 1.372 1.579 -1.171; C 3.173 1.480 -0.612; C 1.340 1.274 -3.035; H 0.823 3.616 0.180; H -0.242 3.495 -1.222; H 1.422 4.055 -1.423; H 3.274 1.693 0.455; H 3.780 2.209 -1.157; H 3.596 0.490 -0.795; H 1.711 0.277 -3.285; H 0.329 1.363 -3.439; H 1.971 2.005 -3.550"}}], "notes_on_the_results": {"remarks": ["The lowest dimer found is a loose pair, with no bonded bridge."]}, "run_times": ["search over shapes, conformers and spins, with the learned potential OrbMol-v2, 2 runs (27 to 54 atoms): 128 to 705 s each on 4 vCPUs (AMD EPYC).", "PBE0-D3(BJ) relaxations and vibrations, in the DFT code (54 atoms): 1,378 s on 32 vCPUs (AMD EPYC).", "single points in four functionals, with PBE0's charges and bond orders, in the DFT code (54 atoms): 425 s on 32 vCPUs (AMD EPYC).", "PBE0-D3(BJ) relaxations and vibrations, in the DFT code (27 atoms): 151 s on 16 vCPUs (AMD EPYC).", "single points in four functionals, with PBE0's charges and bond orders, in the DFT code (27 atoms): 123 s on 16 vCPUs (AMD EPYC)."]}